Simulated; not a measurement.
{"formula": "Ba6TeS4", "space_group": "Cmcm", "property": "Bader charges", "method": {"name": "r²SCAN+rVV10, with Bader's analysis of the density", "program": "our DFT code", "known_error": "In our tests on over 100 crystals, our DFT code's and VASP's mean charges of an element differed by 0.01 e in the median, and by about 0.3 e at most, in perchlorates, where our DFT code's match a calculation with all the electrons."}, "notes": ["Sites are numbered by element in the order of the structure's list, and are given only where an element's atoms differ by 0.05 e or more.", "A Bader charge is not an oxidation state: in a salt it's usually smaller, and in an alloy it also counts how the atoms share the space.", "Our own script averages the atoms' charges, and gives any maximum of the density on a bond between two like atoms of a non-metal or metalloid to those atoms.", "Electrons between the atoms, as in an electride, count as an atom's unless the density has a maximum there.", "The values leave out spin–orbit coupling.", "The remaining notes are on the crystal's structure and ground state.", "r²SCAN+rVV10 can give a metal moments that are too large, or that the real one lacks, and can choose the wrong order."], "caution": "The crystal's structure or ground state is in some doubt; see the notes after the results.", "structure": {"cell": {"a": 4.584, "b": 14.912, "c": 23.116}, "sites": [["Ba", "4a", 0, 0, 0], ["Ba", "4c", 0, 0.1648, 0.25], ["Ba", "8f", 0, 0.2733, 0.5808], ["Ba", "8f", 0, 0.4606, 0.1589], ["Te", "4c", 0, 0.8418, 0.25], ["S", "8f", 0, 0.0929, 0.1236], ["S", "8f", 0, 0.3623, 0.0416]], "relaxed_in": "r²SCAN+rVV10", "starting_structure": "a calculated one from the Alexandria database"}, "values": {"mean_charges_e": {"Ba": 1.3, "Te": -1.49, "S": -1.52}, "charges_of_unlike_sites_e": {"Ba1": 1.38, "Ba2": 1.13, "Ba3": 1.37, "Ba4": 1.26}, "mean_basin_volumes_Å3": {"Ba": 30.9, "Te": 56.7, "S": 37.1}, "electrons_outside_the_atoms_per_formula_unit": 0.22}, "ground_state": {"method": "r²SCAN+rVV10", "program": "our DFT code", "energy_above_hull_meV_per_atom": 39, "magnetic_order": "ferromagnetic", "kind_of_order_is_decided_in_this_method": false}, "notes_on_the_results": {"notes": ["The density has maxima away from the nuclei, whose 0.22 electrons per formula unit belong to no atom.", "The remaining notes are on the crystal's structure and ground state.", "The magnetic order is undecided, since no order with opposed spins was tried."]}, "run_times": {"this_property": ["Our DFT code, r²SCAN+rVV10 single point with Bader charges (22 atoms, 225 k-points, spin-polarised): 2.6 min on 16 vCPUs (AMD EPYC)."]}}